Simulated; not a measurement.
{"series": "the step the O vacancy + H₂ → 2 H on its cations, at the O vacancy of amorphous HfO₂ in a stack of amorphous HfO₂ on amorphous SiO₂ (model 2), by its depth at interface 1, amorphous HfO₂ under amorphous SiO₂", "what_changes": "its depth, and with it the local bonds and strain, which differ from site to site", "about": "These values are gathered from the members' own records, and the series may have further members that aren't given here. A pair of members is compared in the methods that have both. The methods disagree on it if two put it in opposite orders, each by more than any stated margin, and it's otherwise too close to tell if one is within that margin. Signs are counted likewise. A percentage is null where the mean size is within the margin. Agreement between methods doesn't show that they're right.", "quantities": [{"quantity": "the barrier from the start, in eV", "methods_and_checks": ["Plane-wave PAW DFT, with waves that fade out about a cutoff of 510 eV and end at 561, the one k-point (¼, ¼, ¼) and 0.01 eV of Gaussian smearing. A learned potential proposed each route, and r²SCAN and HSE06 each relaxed its ends and its elastic band, unless a member's note says otherwise. The other hybrids are single points on HSE06's path, and the other functionals on r²SCAN's. Each member has its own lowest route, so the partner atoms can differ, as well as what the series changes. A route has a start and an end. Each is this route's own local minimum, with the reactants or the products side by side, and their lowest form can lie well under it. A site alone was relaxed once from the clean stack's structure, with no search for lower forms. Against 10 measured activation energies of H₂'s reaction with dangling bonds and of the H's loss, with zero-point terms, HSE06 was 0.35 eV off on average (16% of their size). That missed our marks, but beat predicting no change between like cases. The others' mean misses were: HISS 0.36 eV (17%), r²SCAN 0.39 eV (18%). At the Si and Ge of a channel, its barriers counted from H₂ in the gas were on average 0.33 eV too low (21%), and its energies to free an H atom 0.48 eV too high (18%). Some of the measured barriers count from H₂ dissolved in the oxide, which could move that first error by 0.1 eV (6%) either way. Those are all in Si, SiGe, SiC or SiO₂, and no other material's, passivant's or step's energy was checked."], "members": [{"member": "at a depth of 1.0 Å (O164, which was bonded to three Hf)", "note": "In HSE06 and r²SCAN the start's H₂ is stretched, so it is bound to the site and not free. In r²SCAN the start lies under 0.03 eV below the top, and so is hardly a minimum.", "HSE06": 0.07, "HISS": 0.12, "r²SCAN": 0.02, "r²SCAN+rVV10": 0.03, "RPBE": 0.03}, {"member": "at a depth of 2.6 Å (O169, which was bonded to three Hf)", "note": "In r²SCAN another route's end, with the products placed otherwise, lies 0.41 eV under this one's, so the barrier from there is that much higher. The two paths differ in whether Hf31–O156 changes, so some of the functionals' spread may come from that.", "HSE06": 0.62, "HISS": 0.66, "r²SCAN": 0.62, "r²SCAN+rVV10": 0.63, "RPBE": 0.56}], "agreement": {"margin": 0.05, "all methods": {"on_each_member's_sign": {"agree": 1, "disagree": 0, "too_close_to_tell": 1}, "on_each_pair's_order": {"agree": 1, "disagree": 0}}, "HISS against HSE06": {"on_each_member's_sign": {"agree": 2, "disagree": 0}, "on_each_pair's_order": {"agree": 1, "disagree": 0}, "mean_difference": 0.045, "mean_absolute_difference_as_percent_of_the_mean_size": 13.0, "mean_absolute_difference_in_changes_between_members_as_percent_of_their_mean_size": 1.8}, "r²SCAN against HSE06": {"on_each_member's_sign": {"agree": 1, "disagree": 0, "too_close_to_tell": 1}, "on_each_pair's_order": {"agree": 1, "disagree": 0}, "mean_difference": -0.025, "mean_absolute_difference_as_percent_of_the_mean_size": 7.2, "mean_absolute_difference_in_changes_between_members_as_percent_of_their_mean_size": 9.1}, "r²SCAN+rVV10 against HSE06": {"on_each_member's_sign": {"agree": 1, "disagree": 0, "too_close_to_tell": 1}, "on_each_pair's_order": {"agree": 1, "disagree": 0}, "mean_difference": -0.015, "mean_absolute_difference_as_percent_of_the_mean_size": 7.2, "mean_absolute_difference_in_changes_between_members_as_percent_of_their_mean_size": 9.1}, "RPBE against HSE06": {"on_each_member's_sign": {"agree": 1, "disagree": 0, "too_close_to_tell": 1}, "on_each_pair's_order": {"agree": 1, "disagree": 0}, "mean_difference": -0.05, "mean_absolute_difference_as_percent_of_the_mean_size": 14.5, "mean_absolute_difference_in_changes_between_members_as_percent_of_their_mean_size": 3.6}}}, {"quantity": "the reverse barrier, in eV", "methods_and_checks": ["Plane-wave PAW DFT, with waves that fade out about a cutoff of 510 eV and end at 561, the one k-point (¼, ¼, ¼) and 0.01 eV of Gaussian smearing. A learned potential proposed each route, and r²SCAN and HSE06 each relaxed its ends and its elastic band, unless a member's note says otherwise. The other hybrids are single points on HSE06's path, and the other functionals on r²SCAN's. Each member has its own lowest route, so the partner atoms can differ, as well as what the series changes. A route has a start and an end. Each is this route's own local minimum, with the reactants or the products side by side, and their lowest form can lie well under it. A site alone was relaxed once from the clean stack's structure, with no search for lower forms. Against 10 measured activation energies of H₂'s reaction with dangling bonds and of the H's loss, with zero-point terms, HSE06 was 0.35 eV off on average (16% of their size). That missed our marks, but beat predicting no change between like cases. The others' mean misses were: HISS 0.36 eV (17%), r²SCAN 0.39 eV (18%). At the Si and Ge of a channel, its barriers counted from H₂ in the gas were on average 0.33 eV too low (21%), and its energies to free an H atom 0.48 eV too high (18%). Some of the measured barriers count from H₂ dissolved in the oxide, which could move that first error by 0.1 eV (6%) either way. Those are all in Si, SiGe, SiC or SiO₂, and no other material's, passivant's or step's energy was checked."], "members": [{"member": "at a depth of 1.0 Å (O164, which was bonded to three Hf)", "note": "In HSE06 and r²SCAN the start's H₂ is stretched, so it is bound to the site and not free. In r²SCAN the start lies under 0.03 eV below the top, and so is hardly a minimum.", "HSE06": 1.33, "HISS": 1.46, "r²SCAN": 1.3, "RPBE": 1.18}, {"member": "at a depth of 2.6 Å (O169, which was bonded to three Hf)", "note": "In r²SCAN another route's end, with the products placed otherwise, lies 0.41 eV under this one's, so the barrier from there is that much higher. The two paths differ in whether Hf31–O156 changes, so some of the functionals' spread may come from that.", "HSE06": 2.48, "HISS": 2.6, "r²SCAN": 2.45, "r²SCAN+rVV10": 2.41, "RPBE": 2.35}]}, {"quantity": "the reaction energy, in eV", "methods_and_checks": ["Plane-wave PAW DFT, with waves that fade out about a cutoff of 510 eV and end at 561, the one k-point (¼, ¼, ¼) and 0.01 eV of Gaussian smearing. A learned potential proposed each route, and r²SCAN and HSE06 each relaxed its ends and its elastic band, unless a member's note says otherwise. The other hybrids are single points on HSE06's path, and the other functionals on r²SCAN's. Each member has its own lowest route, so the partner atoms can differ, as well as what the series changes. A route has a start and an end. Each is this route's own local minimum, with the reactants or the products side by side, and their lowest form can lie well under it. A site alone was relaxed once from the clean stack's structure, with no search for lower forms. Against 10 measured activation energies of H₂'s reaction with dangling bonds and of the H's loss, with zero-point terms, HSE06 was 0.35 eV off on average (16% of their size). That missed our marks, but beat predicting no change between like cases. The others' mean misses were: HISS 0.36 eV (17%), r²SCAN 0.39 eV (18%). At the Si and Ge of a channel, its barriers counted from H₂ in the gas were on average 0.33 eV too low (21%), and its energies to free an H atom 0.48 eV too high (18%). Some of the measured barriers count from H₂ dissolved in the oxide, which could move that first error by 0.1 eV (6%) either way. Those are all in Si, SiGe, SiC or SiO₂, and no other material's, passivant's or step's energy was checked."], "members": [{"member": "at a depth of 1.0 Å (O164, which was bonded to three Hf)", "note": "In HSE06 and r²SCAN the start's H₂ is stretched, so it is bound to the site and not free. In r²SCAN the start lies under 0.03 eV below the top, and so is hardly a minimum.", "HSE06": -1.27, "HISS": -1.34, "r²SCAN": -1.28, "r²SCAN+rVV10": -1.28, "RPBE": -1.15}, {"member": "at a depth of 2.6 Å (O169, which was bonded to three Hf)", "note": "In r²SCAN another route's end, with the products placed otherwise, lies 0.41 eV under this one's, so the barrier from there is that much higher. The two paths differ in whether Hf31–O156 changes, so some of the functionals' spread may come from that.", "HSE06": -1.86, "HISS": -1.94, "r²SCAN": -1.83, "r²SCAN+rVV10": -1.78, "RPBE": -1.79}], "agreement": {"margin": 0.05, "all methods": {"on_each_member's_sign": {"agree": 2, "disagree": 0}, "on_each_pair's_order": {"agree": 1, "disagree": 0}}, "HISS against HSE06": {"on_each_member's_sign": {"agree": 2, "disagree": 0}, "on_each_pair's_order": {"agree": 1, "disagree": 0}, "mean_difference": -0.075, "mean_absolute_difference_as_percent_of_the_mean_size": 4.8, "mean_absolute_difference_in_changes_between_members_as_percent_of_their_mean_size": 1.7}, "r²SCAN against HSE06": {"on_each_member's_sign": {"agree": 2, "disagree": 0}, "on_each_pair's_order": {"agree": 1, "disagree": 0}, "mean_difference": 0.01, "mean_absolute_difference_as_percent_of_the_mean_size": 1.3, "mean_absolute_difference_in_changes_between_members_as_percent_of_their_mean_size": 6.8}, "r²SCAN+rVV10 against HSE06": {"on_each_member's_sign": {"agree": 2, "disagree": 0}, "on_each_pair's_order": {"agree": 1, "disagree": 0}, "mean_difference": 0.035, "mean_absolute_difference_as_percent_of_the_mean_size": 2.9, "mean_absolute_difference_in_changes_between_members_as_percent_of_their_mean_size": 15.3}, "RPBE against HSE06": {"on_each_member's_sign": {"agree": 2, "disagree": 0}, "on_each_pair's_order": {"agree": 1, "disagree": 0}, "mean_difference": 0.095, "mean_absolute_difference_as_percent_of_the_mean_size": 6.1, "mean_absolute_difference_in_changes_between_members_as_percent_of_their_mean_size": 8.5}}}, {"quantity": "the top's height over the separated reactants, with the site neutral, any molecule in the gas and any carrier at the band edge of amorphous HfO₂, in eV", "methods_and_checks": ["Plane-wave PAW DFT, with waves that fade out about a cutoff of 510 eV and end at 561, the one k-point (¼, ¼, ¼) and 0.01 eV of Gaussian smearing. A learned potential proposed each route, and r²SCAN and HSE06 each relaxed its ends and its elastic band, unless a member's note says otherwise. The other hybrids are single points on HSE06's path, and the other functionals on r²SCAN's. Each member has its own lowest route, so the partner atoms can differ, as well as what the series changes. A route has a start and an end. Each is this route's own local minimum, with the reactants or the products side by side, and their lowest form can lie well under it. A site alone was relaxed once from the clean stack's structure, with no search for lower forms. Against 10 measured activation energies of H₂'s reaction with dangling bonds and of the H's loss, with zero-point terms, HSE06 was 0.35 eV off on average (16% of their size). That missed our marks, but beat predicting no change between like cases. The others' mean misses were: HISS 0.36 eV (17%), r²SCAN 0.39 eV (18%). At the Si and Ge of a channel, its barriers counted from H₂ in the gas were on average 0.33 eV too low (21%), and its energies to free an H atom 0.48 eV too high (18%). Some of the measured barriers count from H₂ dissolved in the oxide, which could move that first error by 0.1 eV (6%) either way. Those are all in Si, SiGe, SiC or SiO₂, and no other material's, passivant's or step's energy was checked."], "members": [{"member": "at a depth of 1.0 Å (O164, which was bonded to three Hf)", "note": "In HSE06 and r²SCAN the start's H₂ is stretched, so it is bound to the site and not free. In r²SCAN the start lies under 0.03 eV below the top, and so is hardly a minimum.", "HSE06": 0.65, "HISS": 0.66, "r²SCAN": 0.53, "r²SCAN+rVV10": 0.43, "RPBE": 0.96}, {"member": "at a depth of 2.6 Å (O169, which was bonded to three Hf)", "note": "In r²SCAN another route's end, with the products placed otherwise, lies 0.41 eV under this one's, so the barrier from there is that much higher. The two paths differ in whether Hf31–O156 changes, so some of the functionals' spread may come from that."}]}]}